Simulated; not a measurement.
{"formula": "Mn2NiPtN", "space_group": "P4/mmm", "property": "Bader charges", "method": {"name": "r²SCAN, with Bader's analysis of the density", "program": "our DFT code", "known_error": "In our tests on over 100 crystals, our DFT code's and VASP's mean charges of an element differed by 0.01 e in the median, and by about 0.3 e at most, in perchlorates, where our DFT code's match a calculation with all the electrons."}, "notes": ["A Bader charge is not an oxidation state: in a salt it's usually smaller, and in an alloy it also counts how the atoms share the space.", "Our own script averages the atoms' charges, and gives any maximum of the density on a bond between two like atoms of a non-metal or metalloid to those atoms.", "Electrons between the atoms, as in an electride, count as an atom's unless the density has a maximum there.", "The values leave out spin–orbit coupling.", "The remaining notes are on the crystal's structure and ground state.", "r²SCAN can give a metal moments that are too large, or that the real one lacks, and can choose the wrong order.", "r²SCAN's large moments on Mn made several metals' volumes over 5% too large in our tests."], "structure": {"cell": {"a": 3.952, "c": 3.787}, "sites": [["Mn", "2e", 0, 0.5, 0.5], ["Ni", "1a", 0, 0, 0], ["Pt", "1c", 0.5, 0.5, 0], ["N", "1b", 0, 0, 0.5]], "relaxed_in": "r²SCAN", "starting_structure": "a calculated one from the Alexandria database"}, "values": {"mean_charges_e": {"Mn": 1.13, "Ni": 0.43, "Pt": -1.21, "N": -1.48}, "mean_basin_volumes_Å3": {"Mn": 9.4, "Ni": 10.3, "Pt": 21.2, "N": 8.8}}, "ground_state": {"method": "r²SCAN", "program": "our DFT code", "energy_above_hull_meV_per_atom": 0, "magnetic_order": "antiferromagnetic"}, "run_times": {"this_property": ["Our DFT code, r²SCAN single point with Bader charges (10 atoms, 810 k-points, spin-polarised): 13 s on 16 vCPUs (AMD EPYC)."]}}